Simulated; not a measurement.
{"formula": "Sc3Mg2Zn2", "space_group": "C2/m", "property": "plasma frequency and Fermi velocity", "method": {"name": "r²SCAN", "program": "The DFT code and BoltzTraP2 26.3.1", "known_error": "In our tests on 28 metals, its plasma frequencies missed the measured ones by 13% in the median and were mostly too high, most of all in the magnets Fe and FeSn, at 1.7 and 2.6 times the measured."}, "notes": ["BoltzTraP2 interpolated the bands from 1022 irreducible k-points. The sums over the Fermi surface are at 300 K, without spin–orbit coupling. The plasma frequency is Drude's, unscreened. All electrons are taken to have one mean free path λ, which isn't calculated. Correlations that make electrons heavier are left out."], "values": {"plasma_frequency_eV": 3.15, "rms_fermi_velocity_1e5_m_per_s": 3.03, "resistivity_times_mean_free_path_1e-16_ohm_m2": 16.1, "lowest_plasma_frequency_eV": 2.7, "highest_plasma_frequency_eV": 3.6, "resistivity_times_mean_free_path_along_best_axis_1e-16_ohm_m2": 12.7, "resistivity_times_mean_free_path_along_worst_axis_1e-16_ohm_m2": 20.2}, "structure": {"cell": {"a": 10.054, "b": 4.633, "c": 6.124, "beta": 91.94}, "sites": [["Sc", "2a", 0, 0, 0], ["Sc", "4i", 0.3841, 0, 0.3224], ["Mg", "4i", 0.3062, 0, 0.8165], ["Zn", "4i", 0.1117, 0, 0.4277]], "relaxed_in": "r²SCAN", "starting_structure": "a calculated one from the Alexandria database"}, "ground_state": {"method": "r²SCAN", "program": "dft", "energy_above_hull_meV_per_atom": 64, "magnetic_order": "none"}, "notes_on_the_results": {"notes": ["The plasma frequency is 3.60 eV normal to the bc plane, 3.08 along c and 2.70 along b, with a root mean square of 3.15. On their own k-mesh, these sums have 0.84 states per eV and atom at the Fermi level.", "The resistivity times λ is 12.7 × 10⁻¹⁶ Ω m² at 4° from the normal to the bc plane, 17.2 at 4° from c and 20.2 along b, with a harmonic mean of 16.1."]}, "run_times": {"this_property": ["r²SCAN single point with band energies, 5 runs (7 atoms, 300 k-points): from 8 s (bands at 157 k-points) to 18 s (bands at 320 k-points) on 16 vCPUs (AMD EPYC), summing to 65 s.", "BoltzTraP2, band interpolation and Boltzmann transport, 3 runs (7 atoms, 5 bands): from 4 s (157 irreducible k-points) to 7 s (1,022 irreducible k-points) on 4 vCPUs (AMD EPYC), summing to 16 s.", "Together these used 18 vCPU-minutes."]}}